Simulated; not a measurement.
{"formula": "CaLa2Zn", "space_group": "P4mm", "property": "relaxed structure and formation energy", "method": {"name": "r²SCAN", "program": "dft", "known_error": "On alloys and other crystals with few anions or none in our tests, it missed measured formation enthalpies by 0.05 eV per atom and volumes by 1.5% on average. Its competing phases and elements may have used any of our builds. Put on one zero, their energies agreed within 0.13 meV per atom in nine of ten, but about one magnetic run in fifty ended in another state."}, "notes": ["A learned potential took the relaxation's first steps, and DFT finished it. No distortion of lower symmetry was looked for, except any that an order of spins or orbitals brings, so the crystal may be unstable against one.", "The hull is built from a list of measured and predicted phases of these elements, in the same method. Most of those were relaxed by a learned potential and then loosely by DFT, which in a few left the potential's cell as it was.", "The states at the Fermi level are averaged over about 0.1 eV.", "A label such as La1 counts that element's sites, in the structure's order.", "The formation energy is relative to fcc Ca, double hcp La and hcp Zn.", "Our list of phases has no other structure of this formula, so none was compared.", "r²SCAN can give a metal moments that are too large, or that the real one lacks, and can choose the wrong order."], "values": {"formation_energy_eV_per_atom": -0.122, "energy_above_hull_meV_per_atom": 59, "cohesive_energy_eV_per_atom": 2.98, "band_gap_eV": 0.0, "states_at_fermi_level_per_eV_per_atom": 1.02, "unenhanced_sommerfeld_coefficient_mJ_per_K2_per_mol_of_atoms": 2.41, "density_g_per_cm3": 4.91, "volume_Å3_per_atom": 32.38, "magnetic_order": "ferromagnetic", "kind_of_order_is_decided_in_this_method": true, "net_moment_μB_per_formula_unit": 0.71, "dimensions_of_bonding": 3, "is_polar": true, "nearest_neighbours_Å": {"Ca–Zn": 3.18, "La–Zn": 3.22, "La–La": 3.71}, "neighbours": {"Ca": "4 Zn at 3.18 Å, 5 La (1 at 3.67 and 4 at 4.06 Å) and 4 Ca at 3.71 Å", "La1": "4 Zn at 3.22 Å, 1 Ca at 3.67 Å and 8 La (4 at 3.71 and 4 at 3.72 Å)", "La2": "8 La (4 at 3.71 and 4 at 3.72 Å) and 4 Ca at 4.06 Å", "Zn": "4 Ca at 3.18 Å and 4 La at 3.22 Å"}, "shortest_distances_of_other_pairs_Å": {"Zn–Zn": 3.71}, "lowest_mixture_of_other_formulas": [{"formula": "La2Zn", "space_group": "I4/mmm", "share_of_atoms": 0.75, "formation_energy_eV_per_atom": -0.242, "structure_is_by_analogy": true}, {"formula": "Ca", "share_of_atoms": 0.25}], "energy_above_that_mixture_meV_per_atom": 59}, "structure": {"cell": {"a": 3.711, "c": 9.404}, "sites": [["Ca", "1a", 0, 0, 0], ["La", "1a", 0, 0, 0.3905], ["La", "1b", 0.5, 0.5, 0.6708], ["Zn", "1b", 0.5, 0.5, 0.1915]], "relaxed_in": "r²SCAN", "before_relaxation": {"source": "a calculated one from the Alexandria database", "space_group": "P4mm", "cell": {"a": 3.728, "c": 9.216}, "sites": [["Ca", "1a", 0, 0, 0], ["La", "1a", 0, 0, 0.3993], ["La", "1b", 0.5, 0.5, 0.6786], ["Zn", "1b", 0.5, 0.5, 0.1967]]}}, "run_times": {"relaxation_and_ground_state": ["The learned potential PET-MAD, first guess at the structure, which DFT may not use (4 atoms): 11 s on 4 vCPUs (AMD EPYC).", "r²SCAN single point, 9 runs: from 13 s (4 atoms, 384 k-points, light settings) to 70 s (8 atoms, 192 k-points, spin-polarised, light settings) on 4 vCPUs (Intel Xeon), summing to 5.8 min.", "r²SCAN single point, 3 runs (spin-polarised): from 36 s (8 atoms, 256 k-points, light settings) to 77 s (8 atoms, 900 k-points) on 16 vCPUs (Intel Xeon), summing to 3.0 min.", "r²SCAN relaxation (4 atoms, 294 k-points, spin-polarised, 5 steps): 93 s on 4 vCPUs (Intel Xeon).", "r²SCAN relaxation, 2 runs (4 atoms, spin-polarised, 5 steps): 84 s (1,620 k-points) and 1.8 min (1,800 k-points) on 16 vCPUs (Intel Xeon).", "r²SCAN single point with band energies (4 atoms, 1,800 k-points, bands at 164 k-points, spin-polarised): 36 s on 16 vCPUs (Intel Xeon).", "Together these used 2.3 vCPU-hours."]}}